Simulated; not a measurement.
{"formula": "ThZnPN", "space_group": "R-3m", "property": "relaxed structure and formation energy", "method": {"name": "r²SCAN", "program": "our DFT code", "known_error": "On compounds other than oxides and halides in our tests, it missed measured formation enthalpies by 0.06 eV per atom and volumes by 1.6% on average. Its competing phases and elements may have used any of our builds. Put on one zero, their energies agreed within 0.13 meV per atom in nine of ten, but about one magnetic run in fifty ended in another state."}, "notes": ["A learned potential took the relaxation's first steps, and DFT finished it. No distortion of lower symmetry was looked for, except any that an order of spins or orbitals brings, so the crystal may be unstable against one.", "The values with spin–orbit coupling rest on a further run, with no atom moved. All the others leave it out. In our tests on ThN and ThTe, the coupling raised the formation energy by 0.01 eV per atom in our DFT code, but by 0.06 and 0.03 in VASP.", "The hull is built from a list of measured and predicted phases of these elements, in the same method. Most of those were relaxed by a learned potential and then loosely by DFT, which in a few left the potential's cell as it was.", "In our tests the cohesive energies of Th to Cm missed by up to 1 eV per atom.", "The formation energy is relative to fcc Th, hcp Zn, black P (measured enthalpies usually start from red P or else from white P, which lies higher) and N₂ molecules.", "Our list of phases has no other structure of this formula, so none was compared.", "Thorium has no stable isotope, so this crystal is radioactive.", "The gap in r²SCAN is typically 20 to 30% too narrow, by our tests."], "structure": {"cell": {"a": 4.008, "c": 31.432}, "sites": [["Th", "6c", 0, 0, 0.1199], ["Zn", "6c", 0, 0, 0.3039], ["P", "6c", 0, 0, 0.3846], ["N", "6c", 0, 0, 0.1954]], "relaxed_in": "r²SCAN", "before_relaxation": {"source": "a calculated one from the Alexandria database", "space_group": "R-3m", "cell": {"a": 4.025, "c": 31.428}, "sites": [["Th", "6c", 0, 0, 0.1199], ["Zn", "6c", 0, 0, 0.3037], ["P", "6c", 0, 0, 0.3854], ["N", "6c", 0, 0, 0.1954]]}}, "values": {"formation_energy_eV_per_atom": -1.354, "energy_above_hull_meV_per_atom": 0, "cohesive_energy_eV_per_atom": 5.25, "band_gap_eV": 1.34, "gap_is_direct": false, "least_direct_gap_eV": 1.43, "density_g_per_cm3": 7.8, "volume_Å3_per_atom": 18.22, "magnetic_order": "none", "formation_energy_with_spin_orbit_eV_per_atom": -1.354, "band_gap_with_spin_orbit_eV": 1.31, "least_direct_gap_with_spin_orbit_eV": 1.4, "dimensions_of_bonding": 3, "is_polar": false, "nearest_neighbours_Å": {"Th–N": 2.37, "Zn–P": 2.41}, "neighbours": {"Th": "4 N (1 at 2.37 and 3 at 2.38 Å), 3 P at 3.16 Å, 3 Zn at 3.67 Å and 9 Th (3 at 3.74 and 6 at 4.01 Å)", "Zn": "4 P (3 at 2.41 and 1 at 2.54 Å) and 3 Zn at 2.96 Å [ZnP₄ tetrahedron]", "P": "4 Zn (3 at 2.41 and 1 at 2.54 Å) and 3 Th at 3.16 Å", "N": "4 Th (1 at 2.37 and 3 at 2.38 Å)"}, "lowest_mixture_of_other_formulas": [{"formula": "Th3P2N2", "space_group": "R-3m", "share_of_atoms": 0.5, "formation_energy_eV_per_atom": -1.853, "structure_is_from": "our own calculations"}, {"formula": "Zn3P2", "space_group": "P4_2/nmc", "share_of_atoms": 0.179, "formation_energy_eV_per_atom": -0.277, "structure_is_from": "the Materials Project"}, {"formula": "ThPN3", "space_group": "Cmcm", "share_of_atoms": 0.179, "formation_energy_eV_per_atom": -1.52, "structure_is_by_analogy": true}, {"formula": "Zn", "share_of_atoms": 0.143}], "energy_above_that_mixture_meV_per_atom": -106}, "notes_on_the_results": {"notes": ["Through its 3 P and 4 N, Th shares edges with 9 Th and 3 Zn, and corners with 6 Zn. Through its 4 P, Zn shares edges with 3 Th and 3 Zn, and corners with 6 Th and 6 Zn (Zn–P–Zn 112°).", "The relaxed crystal is itself among the listed phases, one from Alexandria.", "No moments survive from a start with parallel spins.", "The band gap is indirect, from the zone-boundary point k = (0, 0, 1.5) to Γ. At their nearest, the two edges' k-points lie 0.30 Å⁻¹ apart. The least direct gap lies at Γ. Here k is in the reciprocal axes of the conventional cell."]}, "run_times": {"relaxation_and_ground_state": ["The learned potential PET-MAD, first guess at the structure, which DFT may not use (8 atoms): 12 s on 4 vCPUs (Intel Xeon).", "Our DFT code, r²SCAN single point, 3 runs (8 atoms): from 5 s (49 k-points) to 10 s (100 k-points, spin-polarised) on 4 vCPUs, summing to 23 s.", "Our DFT code, r²SCAN relaxation (8 atoms, 100 k-points, 6 steps): 8 s on 4 vCPUs (AMD EPYC).", "Our DFT code, r²SCAN single point with band energies, 2 runs (8 atoms, 100 k-points): 7 s (bands at 13 k-points) and 10 s (bands at 59 k-points) on 4 vCPUs (Intel Xeon).", "Our DFT code, r²SCAN+SOC single point with band energies (8 atoms, 49 k-points, bands at 8 k-points): 9 s on 4 vCPUs (AMD EPYC).", "Together these used 4.6 vCPU-minutes."]}}